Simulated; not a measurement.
{"formula": "Cs4CeY3Se8", "space_group": "R-3m", "property": "Bader charges", "method": {"name": "r²SCAN+rVV10, with Bader's analysis of the density", "program": "our DFT code", "known_error": "In our tests on over 100 crystals, our DFT code's and VASP's mean charges of an element differed by 0.01 e in the median, and by about 0.3 e at most, in perchlorates, where our DFT code's match a calculation with all the electrons."}, "notes": ["A Bader charge is not an oxidation state: in a salt it's usually smaller, and in an alloy it also counts how the atoms share the space.", "Our own script averages the atoms' charges, and gives any maximum of the density on a bond between two like atoms of a non-metal or metalloid to those atoms.", "The remaining notes are on the crystal's structure and ground state.", "r²SCAN leaves the 4f electron of trivalent Ce at the Fermi level, which can make an insulator a metal. A partly filled 4f shell has several states in r²SCAN, and a calculation can end in one that is up to 0.1 eV per atom above the lowest.", "Beside the open 4f shell of trivalent Ce, Eu or Yb, the gap in r²SCAN+rVV10 usually opens at the 4f levels, and was 4 to 8 times too narrow in our tests on five oxides.", "r²SCAN+rVV10 can choose the wrong magnetic order, or give one to a crystal that really has none."], "caution": "The crystal's structure or ground state is in some doubt; see the notes after the results.", "structure": {"cell": {"a": 8.527, "c": 24.95}, "sites": [["Cs", "3a", 0, 0, 0], ["Cs", "9e", 0.5, 0, 0], ["Ce", "3b", 0, 0, 0.5], ["Y", "9d", 0.5, 0, 0.5], ["Se", "6c", 0, 0, 0.2287], ["Se", "18h", 0.1625, 0.8375, 0.1038]], "relaxed_in": "r²SCAN+rVV10", "starting_structure": "a calculated one from the Alexandria database"}, "values": {"mean_charges_e": {"Cs": 0.77, "Ce": 1.81, "Y": 1.98, "Se": -1.36}, "mean_basin_volumes_Å3": {"Cs": 37.3, "Ce": 21.2, "Y": 15.6, "Se": 38.3}}, "ground_state": {"method": "r²SCAN+rVV10", "program": "our DFT code", "energy_above_hull_meV_per_atom": 4, "magnetic_order": "ferromagnetic", "kind_of_order_is_decided_in_this_method": false}, "notes_on_the_results": {"notes": ["The remaining notes are on the crystal's structure and ground state.", "The magnetic order is undecided, since the lowest states are too close to rank with confidence. The spins lie 8.5 Å or more apart and hardly couple, so they would be paramagnetic at all but the lowest temperatures."]}, "run_times": {"this_property": ["Our DFT code, r²SCAN+rVV10 single point with Bader charges (16 atoms, 128 k-points, spin-polarised): 64 s on 16 vCPUs (Intel Xeon)."]}}